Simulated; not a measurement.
{"material": "amorphous SiO₂/largely crystalline HfO₂ with an oxide layer of 50% Mg and 50% Tm, at 3.6×10¹⁴ cations/cm²", "family": "thinner and thicker dipole layers between amorphous silica and largely crystalline hafnia", "design": {"dopant": "Mg", "codopant": "Tm", "share": 50, "cations": 4}, "added_cations_1e14_per_cm2": {"Mg": 1.81, "Tm": 1.81}, "method": "Learned potentials made this structure. NEP89 quenched the two films, and PET-MAD relaxed them, and then, with every mass set to 25 u, melted the middle of the stack at 5000 K, held it at 3200 K for 4.5 ps, cooled it to 1400 K in 9 ps and then to 100 K, and relaxed it. r²SCAN in our DFT code at 500 eV (PAW, Γ point, dipole correction) then relaxed it for up to 12 steps, towards 0.12 eV/Å. Atoms tagged 0 stayed where the potentials put them, and those tagged 2 moved as one body. The undoped stacks' and crystalline oxides' values were calculated beforehand in our DFT code, with the same PAW files. A threshold shift is the vacuum step of a blank, which is the same stack with a layer of HfO₂, less this stack's. The learned potential is poor for open 4f shells, so it melted Lu in place of Tm, and only the DFT relaxation tells the two apart. There Tm is trivalent, with its 4f electrons held in the core, so their levels are left out of the gap. The blank's layer has as many cations as this one. What HSE06 adds to the blank is taken from a blank with eight. No cell was tested for whether bonds still join the silica to the hafnia.", "check_against_measurements": "At this dose the method failed its check. With La, Al and Y, mean shifts from the blank were 0.165 V off, where predicting no shift gives 0.166, though the three came out in the measured order. From the stack with no layer, which wasn't the check's zero, they were 0.05 V off. The measured values were interpolated or scaled from other doses, and the other elements and quantities are unchecked at this one. Measured with Mg alone, in other stacks: −0.2 V (Ritzenthaler et al., ICICDT 2015) and −0.5 V (Sato et al., VLSI Symposium 2008), both at unknown doses. No measured shift was compared for Tm.", "limits": "There is no silicon channel, gate metal or fixed charge, and the layer was put at the interface by hand. The potentials have no explicit long-range electrostatics. PET-MAD's energies favour large dipoles more than r²SCAN's do, so it probably exaggerates differences between layers. The slab's free faces can set its gap. The melt's height is fixed by an assumed volume for each oxide, which the added thickness mostly repeats.", "note": "This is one small glass. Its step scatters from glass to glass by 0.6 to 1.2 V, depending on the layer, so only the mean of many is a prediction. A state's shares are as our DFT code divides it among the atoms, and another division would give other shares.", "caution": "Some of these results are doubtful; see the notes after them.", "zero_of_the_shifts": "The blank only adds HfO₂ to HfO₂, which should shift nothing, yet its vacuum step lies 0.21 ± 0.05 V from that of the stack with no layer, for an unknown cause. So the zero of these shifts is unsure by about that much, and those from the blank were mostly more negative than the measured ones.", "threshold_shift_of_all_cells_V": {"mean": -0.26, "standard_error": 0.084, "cells": 127, "mean_from_the_stack_with_no_layer": -0.047}, "r2SCAN": {"vacuum_step_hafnia_less_silica_eV": -0.978, "slab_gap_eV": 4.507, "highest_filled_state_shares": {"O": 0.95, "Si": 0.0, "Hf": 0.04, "Tm": 0.0, "Mg": 0.0}, "lowest_empty_state_shares": {"O": 0.39, "Si": 0.0, "Hf": 0.61, "Tm": 0.0, "Mg": 0.0}, "threshold_shift_V": -0.009, "largest_force_left_eV_per_angstrom": 0.095, "dopants": {"Mg": {"effective_coordination_number": 3.42, "oxygen_bond_angstrom": 1.985, "share_of_its_oxygens_on_Si": 0.86, "share_of_its_oxygens_on_Hf": 0.14}, "Tm": {"effective_coordination_number": 5.79, "oxygen_bond_angstrom": 2.221, "share_of_its_oxygens_on_Si": 0.5, "share_of_its_oxygens_on_Hf": 0.5}}, "Si_O_Si_bridges": 41, "oxygens_on_one_Si": 13, "O_O_bonds": 0}, "structure_from_the_learned_potentials": {"cell_angstrom": [10.5, 10.5, 27.0], "elements": "O O Si O O O O O O Si Si O Si Si Si O O O Si O O O Si O O O Si Si O O Si O O O Si O Si O O Si O O O O O Si O Si O Si Si O O Si Si Si O O O O O Si O O O O Si Si O O O O Hf Hf O Hf O O Hf O Hf O O Hf Hf O Hf O Hf O O O O O O Hf O O O O O Hf O Hf O O Hf Hf O O Hf O O O O O O O O O Hf O O O O Hf O O Hf Hf Hf O O Hf O Hf Hf O O O O O Hf O O Tm Mg O Mg O Tm O O", "tags": "100001000111110101000100000111101001000111011101100111001001000100101010111212121111222121222211111122111121212122212122121122121111222222221122111111111", "positions_angstrom": [[5.467, 4.277, 10.053], [2.27, 1.735, 8.235], [4.449, 5.534, 6.037], [8.019, 7.15, 5.044], [8.524, 3.012, 6.269], [0.236, 4.979, 10.351], [5.318, 6.712, 5.296], [0.569, 9.319, 8.484], [6.514, 10.289, 7.535], [2.656, 0.646, 9.476], [1.722, 8.051, 13.94], [5.918, 8.825, 9.719], [0.202, 2.599, 12.694], [0.702, 8.789, 11.259], [6.81, 8.898, 8.352], [0.106, 4.11, 13.29], [5.598, 1.404, 5.672], [8.341, 9.032, 8.962], [6.651, 0.181, 5.936], [6.735, 7.722, 7.242], [9.37, 0.597, 7.688], [6.402, 6.941, 14.46], [8.494, 4.187, 7.382], [1.124, 5.967, 8.16], [9.398, 8.479, 6.735], [2.342, 7.92, 7.013], [1.857, 1.486, 6.647], [9.638, 3.801, 10.093], [3.509, 1.324, 10.587], [0.348, 7.368, 14.509], [6.652, 4.032, 11.194], [7.057, 4.287, 8.082], [3.43, 5.444, 12.433], [2.818, 5.676, 5.943], [5.484, 4.293, 8.426], [1.805, 2.339, 12.535], [4.62, 2.615, 6.169], [8.17, 0.663, 5.5], [8.886, 5.684, 6.965], [5.716, 8.787, 11.35], [10.164, 1.526, 13.799], [4.269, 8.029, 11.608], [1.88, 10.378, 6.415], [1.73, 9.664, 13.91], [10.074, 2.606, 11.135], [1.052, 6.23, 9.739], [4.791, 5.529, 7.632], [3.191, 6.79, 11.664], [5.643, 10.315, 12.058], [1.972, 9.331, 7.648], [1.638, 6.504, 6.693], [8.136, 4.23, 10.566], [1.67, 10.08, 10.737], [7.016, 6.533, 13.024], [9.27, 1.555, 6.365], [6.573, 7.714, 5.622], [0.303, 7.591, 10.232], [0.367, 1.914, 6.088], [4.869, 4.063, 5.437], [6.487, 2.501, 11.748], [4.868, 2.918, 7.771], [9.285, 6.987, 6.083], [3.149, 9.836, 8.64], [6.38, 5.17, 12.322], [9.59, 3.572, 8.41], [6.321, 9.27, 5.15], [5.848, 1.374, 12.77], [9.541, 9.507, 7.991], [10.099, 9.282, 12.243], [3.066, 2.214, 5.85], [2.604, 6.419, 10.19], [0.346, 6.641, 5.692], [5.023, 4.287, 17.779], [8.587, 4.607, 17.656], [10.213, 0.706, 18.282], [3.199, 0.809, 20.418], [6.668, 0.604, 18.231], [8.448, 9.901, 19.94], [5.148, 9.757, 17.839], [6.697, 7.496, 21.953], [9.856, 5.424, 14.493], [10.167, 3.356, 17.942], [9.128, 3.992, 15.697], [6.485, 1.714, 16.15], [10.198, 6.057, 20.43], [3.194, 4.683, 21.903], [8.452, 3.392, 21.526], [4.791, 2.952, 16.175], [4.95, 8.644, 21.524], [4.641, 8.021, 16.998], [1.45, 7.173, 20.137], [4.947, 1.928, 20.133], [4.949, 7.175, 20.135], [3.196, 9.933, 21.886], [10.099, 8.631, 18.338], [8.601, 10.015, 17.676], [6.656, 1.366, 14.158], [8.59, 6.398, 16.288], [1.532, 0.648, 16.287], [4.332, 1.89, 13.098], [10.197, 7.495, 21.952], [3.199, 6.056, 20.43], [3.216, 0.296, 18.268], [1.43, 4.374, 17.826], [1.215, 5.754, 16.262], [10.216, 5.891, 18.302], [6.698, 6.059, 20.427], [3.173, 1.827, 16.72], [10.202, 2.242, 21.946], [1.729, 3.165, 16.181], [8.449, 8.647, 21.524], [4.879, 5.596, 16.272], [8.454, 4.651, 19.947], [1.453, 1.927, 20.128], [1.444, 9.898, 19.939], [8.379, 1.052, 16.33], [6.701, 9.939, 21.896], [6.999, 8.741, 17.303], [4.954, 9.9, 19.94], [10.203, 4.685, 21.904], [1.264, 9.935, 17.851], [3.199, 2.239, 21.953], [6.694, 5.807, 18.191], [3.14, 5.735, 18.247], [4.944, 4.649, 19.947], [4.948, 3.392, 21.528], [6.908, 3.36, 17.452], [6.699, 4.686, 21.898], [3.157, 6.751, 16.416], [6.467, 6.975, 16.443], [10.382, 7.425, 16.794], [3.246, 3.152, 18.228], [8.447, 7.176, 20.135], [10.2, 0.808, 20.42], [6.698, 2.245, 21.949], [1.449, 8.642, 21.524], [6.698, 0.81, 20.421], [3.201, 7.493, 21.956], [10.198, 9.937, 21.895], [8.45, 1.927, 20.133], [1.835, 8.217, 16.995], [4.866, 0.431, 16.262], [1.451, 3.391, 21.526], [1.449, 4.647, 19.944], [6.83, 7.826, 12.022], [2.807, 0.502, 12.491], [10.157, 10.014, 14.072], [9.726, 9.305, 16.005], [3.364, 3.542, 12.472], [3.029, 7.357, 14.515], [10.288, 2.087, 16.1], [8.563, 6.147, 13.258], [1.822, 7.733, 12.246]]}, "structure_after_r2SCAN": {"cell_angstrom": [10.5, 10.5, 27.0], "elements": "O O Si O O O O O O Si Si O Si Si Si O O O Si O O O Si O O O Si Si O O Si O O O Si O Si O O Si O O O O O Si O Si O Si Si O O Si Si Si O O O O O Si O O O O Si Si O O O O Hf Hf O Hf O O Hf O Hf O O Hf Hf O Hf O Hf O O O O O O Hf O O O O O Hf O Hf O O Hf Hf O O Hf O O O O O O O O O Hf O O O O Hf O O Hf Hf Hf O O Hf O Hf Hf O O O O O Hf O O Tm Mg O Mg O Tm O O", "tags": "100001000111110101000100000111101001000111011101100111001001000100101010111212121111222121222211111122111121212122212122121122121111222222221122111111111", "positions_angstrom": [[5.482, 4.369, 10.045], [2.27, 1.735, 8.235], [4.449, 5.534, 6.037], [8.019, 7.15, 5.044], [8.524, 3.012, 6.269], [0.267, 5.064, 10.332], [5.318, 6.712, 5.296], [0.569, 9.319, 8.484], [6.514, 10.289, 7.535], [2.693, 0.662, 9.458], [1.854, 8.314, 13.762], [5.873, 8.904, 9.66], [0.408, 2.775, 12.549], [0.737, 8.938, 11.139], [6.81, 8.898, 8.352], [0.371, 4.306, 13.1], [5.598, 1.404, 5.672], [8.341, 9.025, 8.958], [6.651, 0.181, 5.936], [6.735, 7.722, 7.242], [9.37, 0.597, 7.688], [6.671, 7.206, 14.252], [8.494, 4.187, 7.382], [1.124, 5.967, 8.16], [9.398, 8.479, 6.735], [2.342, 7.92, 7.013], [1.857, 1.486, 6.647], [9.69, 3.881, 10.054], [3.688, 1.306, 10.468], [0.517, 7.572, 14.307], [6.724, 4.148, 11.126], [7.057, 4.287, 8.082], [3.484, 5.631, 12.437], [2.818, 5.676, 5.943], [5.484, 4.293, 8.426], [2.001, 2.483, 12.361], [4.62, 2.615, 6.169], [8.17, 0.663, 5.5], [8.886, 5.684, 6.965], [5.774, 8.903, 11.285], [10.355, 1.752, 13.671], [4.335, 8.169, 11.566], [1.88, 10.378, 6.415], [1.769, 9.909, 13.711], [10.175, 2.693, 11.06], [1.098, 6.299, 9.727], [4.791, 5.529, 7.632], [3.252, 6.942, 11.605], [5.717, 10.425, 12.013], [1.972, 9.331, 7.648], [1.638, 6.504, 6.693], [8.203, 4.351, 10.511], [1.683, 10.265, 10.648], [7.198, 6.674, 12.833], [9.27, 1.555, 6.365], [6.573, 7.714, 5.622], [0.354, 7.662, 10.198], [0.367, 1.914, 6.088], [4.869, 4.063, 5.437], [6.592, 2.6, 11.608], [4.868, 2.918, 7.771], [9.285, 6.987, 6.083], [3.149, 9.836, 8.64], [6.478, 5.289, 12.261], [9.59, 3.572, 8.41], [6.321, 9.27, 5.15], [6.0, 1.503, 12.671], [9.541, 9.507, 7.991], [10.1, 9.444, 12.071], [3.066, 2.214, 5.85], [2.657, 6.494, 10.153], [0.346, 6.641, 5.692], [5.321, 4.601, 17.508], [8.885, 4.9, 17.398], [10.539, 1.014, 17.956], [3.513, 1.141, 20.124], [6.96, 0.926, 17.936], [8.763, 10.232, 19.645], [5.442, 10.06, 17.562], [7.012, 7.828, 21.658], [10.065, 5.641, 14.251], [10.489, 3.676, 17.686], [9.378, 4.218, 15.461], [6.796, 2.009, 15.951], [10.512, 6.388, 20.135], [3.509, 5.014, 21.609], [8.766, 3.724, 21.231], [5.116, 3.264, 15.909], [5.264, 8.975, 21.229], [4.921, 8.341, 16.704], [1.764, 7.504, 19.843], [5.261, 2.259, 19.838], [5.263, 7.507, 19.84], [3.511, 10.265, 21.592], [10.421, 8.958, 18.05], [8.894, 10.302, 17.401], [6.915, 1.517, 13.977], [8.864, 6.64, 16.029], [1.876, 0.93, 16.003], [4.503, 2.054, 13.056], [10.511, 7.827, 21.658], [3.513, 6.388, 20.135], [3.53, 0.617, 17.991], [1.745, 4.679, 17.546], [1.53, 6.037, 16.0], [10.513, 6.206, 18.025], [7.012, 6.391, 20.132], [3.494, 2.14, 16.444], [10.517, 2.574, 21.652], [2.049, 3.465, 15.897], [8.763, 8.978, 21.23], [5.169, 5.902, 16.002], [8.768, 4.983, 19.652], [1.767, 2.258, 19.833], [1.758, 10.23, 19.645], [8.683, 1.341, 16.077], [7.015, 10.27, 21.601], [7.276, 9.04, 17.089], [5.268, 10.231, 19.646], [10.518, 5.016, 21.609], [1.599, 10.232, 17.572], [3.513, 2.571, 21.658], [6.985, 6.118, 17.925], [3.445, 6.062, 17.966], [5.258, 4.98, 19.652], [5.262, 3.724, 21.233], [7.203, 3.668, 17.236], [7.013, 5.017, 21.603], [3.45, 7.057, 16.139], [6.756, 7.283, 16.219], [10.652, 7.703, 16.535], [3.554, 3.465, 17.951], [8.761, 7.507, 19.841], [10.515, 1.139, 20.125], [7.013, 2.577, 21.654], [1.763, 8.974, 21.23], [7.013, 1.142, 20.126], [3.515, 7.824, 21.661], [10.512, 10.268, 21.6], [8.764, 2.258, 19.838], [2.102, 8.516, 16.685], [5.162, 0.734, 16.002], [1.766, 3.723, 21.231], [1.763, 4.979, 19.65], [6.945, 7.928, 11.81], [3.031, 0.632, 12.377], [10.204, 10.261, 13.843], [9.874, 9.522, 15.718], [3.499, 3.741, 12.55], [3.236, 7.714, 14.259], [10.603, 2.337, 15.904], [8.749, 6.271, 12.984], [1.901, 7.948, 12.098]]}, "notes_on_the_results": {"known_limit": "Where our DFT code holds a lanthanide's 4f shell in the core, it uses pslibrary's PAW files with an added f projector. That projector was set by agreement with VASP, so a repeat in VASP isn't wholly independent. "}, "run_times": ["melt and quench of 2 cells with the learned potential PET-MAD, 64 runs (153 atoms): 1,889 to 3,567 s each on 4 vCPUs (AMD EPYC, Intel Xeon).", "r²SCAN relaxation in our DFT code, 128 runs (153 atoms): 100 to 646 s each on 16 vCPUs (AMD EPYC, Intel Xeon).", "HSE06 single point in our DFT code, 4 runs (153 atoms): 414 to 759 s each on 16 vCPUs (AMD EPYC)."]}